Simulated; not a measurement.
{"formula": "Nb4C3N", "space_group": "P2/c", "property": "relaxed structure and formation energy", "method": {"name": "r²SCAN", "program": "dft", "known_error": "On alloys and other crystals with few anions or none in our tests, it missed measured formation enthalpies by 0.05 eV per atom and volumes by 1.5% on average. Its competing phases and elements may have used any of our builds. Put on one zero, their energies agreed within 0.13 meV per atom in nine of ten, but about one magnetic run in fifty ended in another state."}, "notes": ["A learned potential took the relaxation's first steps, and DFT finished it. No distortion of lower symmetry was looked for, except any that an order of spins or orbitals brings, so the crystal may be unstable against one.", "The hull is built from a list of measured and predicted phases of these elements, in the same method. Most of those were relaxed by a learned potential and then loosely by DFT, which in a few left the potential's cell as it was.", "In our tests the cohesive energies of 22 transition metals missed by 0.4 eV per atom on average, and a compound carries its elements' errors in proportion.", "The states at the Fermi level are averaged over about 0.1 eV.", "A label such as Nb1 counts that element's sites, in the structure's order.", "The formation energy is relative to bcc Nb, graphite and N₂ molecules.", "Our list of phases has no other structure of this formula, so none was compared."], "structure": {"cell": {"a": 5.475, "b": 6.331, "c": 5.475, "beta": 109.53}, "sites": [["Nb", "4g", 0.234, 0.1312, 0.0001], ["Nb", "4g", 0.2431, 0.382, 0.4909], ["C", "2e", 0, 0.1246, 0.25], ["C", "2e", 0, 0.626, 0.25], ["C", "2f", 0.5, 0.3739, 0.25], ["N", "2f", 0.5, 0.8773, 0.25]], "relaxed_in": "r²SCAN", "before_relaxation": {"source": "a calculated one from the Alexandria database", "space_group": "P2/c", "cell": {"a": 5.527, "b": 6.356, "c": 5.506, "beta": 109.59}, "sites": [["Nb", "4g", 0.2348, 0.1308, 0.0022], ["Nb", "4g", 0.2444, 0.3811, 0.4933], ["C", "2e", 0, 0.1243, 0.25], ["C", "2e", 0, 0.6259, 0.25], ["C", "2f", 0.5, 0.3738, 0.25], ["N", "2f", 0.5, 0.8783, 0.25]]}}, "values": {"formation_energy_eV_per_atom": -0.79, "energy_above_hull_meV_per_atom": 28, "cohesive_energy_eV_per_atom": 7.46, "band_gap_eV": 0.0, "states_at_fermi_level_per_eV_per_atom": 0.28, "unenhanced_sommerfeld_coefficient_mJ_per_K2_per_mol_of_atoms": 0.65, "density_g_per_cm3": 7.83, "volume_Å3_per_atom": 11.18, "magnetic_order": "none", "dimensions_of_bonding": 3, "is_polar": false, "nearest_neighbours_Å": {"Nb–C": 2.16, "Nb–N": 2.29}, "neighbours": {"Nb1": "4 C at 2.16 to 2.24 Å, 2 N at 2.29 and 2.31 Å and 12 Nb at 3.05 to 3.35 Å [NbC₄N₂ octahedron, angles 86 to 94°]", "Nb2": "5 C (1 at 2.17, 2 at 2.23 and 2 at 2.25 Å), 1 N at 2.31 Å and 12 Nb at 3.06 to 3.26 Å [NbC₅N octahedron]", "C1": "6 Nb (2 at 2.16 and 4 at 2.23 Å)", "C2": "6 Nb (4 at 2.17 and 2 at 2.25 Å)", "C3": "6 Nb (2 at 2.23, 2 at 2.24 and 2 at 2.25 Å)", "N": "6 Nb (2 at 2.29 and 4 at 2.31 Å)"}, "lowest_mixture_of_other_formulas": [{"formula": "Nb6C5", "space_group": "P3_112", "share_of_atoms": 0.688, "formation_energy_eV_per_atom": -0.702, "structure_is_by_analogy": true}, {"formula": "NbN", "space_group": "P-62m", "share_of_atoms": 0.25, "formation_energy_eV_per_atom": -1.338, "structure_is_by_analogy": true}, {"formula": "C", "share_of_atoms": 0.062}], "energy_above_that_mixture_meV_per_atom": 28}, "notes_on_the_results": {"notes": ["Through its 4 C and 2 N, Nb1 shares edges with 12 Nb, and corners with 6 Nb (Nb–C/N–Nb 177 to 178°). Through its 5 C and 1 N, Nb2 shares edges with 12 Nb, and corners with 6 Nb (Nb–C/N–Nb 177 to 178°).", "No lower state came from starting with parallel spins.", "Its electrons could fill whole bands, but these overlap the next by at least 1.44 eV."]}, "run_times": {"relaxation_and_ground_state": ["The learned potential PET-MAD, first guess at the structure, which DFT may not use (16 atoms): 11 s on 4 vCPUs (AMD EPYC).", "r²SCAN single point, 2 runs (16 atoms): 14 s (192 k-points, light settings) and 39 s (48 k-points, spin-polarised) on 4 vCPUs (Intel Xeon).", "r²SCAN single point, 3 runs (16 atoms): from 6 s (192 k-points, spin-polarised, light settings) to 14 s (480 k-points) on 16 vCPUs (AMD EPYC), summing to 27 s.", "r²SCAN relaxation, 2 runs (16 atoms): 14 s (480 k-points, 4 steps) and 16 s (210 k-points, 6 steps) on 16 vCPUs.", "r²SCAN single point with band energies (16 atoms, 280 k-points, bands at 344 k-points): 11 s on 16 vCPUs (AMD EPYC).", "Together these used 22 vCPU-minutes."]}}